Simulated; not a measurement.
{"formula": "Cr2Rh6Ir", "space_group": "C2/m", "property": "relaxed structure and formation energy", "method": {"name": "r²SCAN", "program": "dft", "known_error": "On magnetic metals in our tests, it missed measured formation enthalpies by 0.08 eV per atom and volumes by 2% on average. Its competing phases and elements may have used any of our builds. Put on one zero, their energies agreed within 0.13 meV per atom in nine of ten, but about one magnetic run in fifty ended in another state."}, "notes": ["A learned potential took the relaxation's first steps, and DFT finished it. No distortion of lower symmetry was looked for, except any that an order of spins or orbitals brings, so the crystal may be unstable against one.", "The values with spin–orbit coupling rest on a further run, with no atom moved and the spins started along c. All the others leave it out.", "The hull is built from a list of measured and predicted phases of these elements, in the same method. Most of those were relaxed by a learned potential and then loosely by DFT, which in a few left the potential's cell as it was.", "In our tests the cohesive energies of 22 transition metals missed by 0.4 eV per atom on average, and a compound carries its elements' errors in proportion.", "The states at the Fermi level are averaged over about 0.1 eV.", "A label such as Rh1 counts that element's sites, in the structure's order.", "The formation energy is relative to antiferromagnetic bcc Cr, fcc Rh and fcc Ir.", "Our list of phases has no other structure of this formula, so none was compared.", "r²SCAN puts the magnetic metals Cr, Fe and Co too low in energy beside many of their compounds, so one that has been made can seem unstable, most of all where that element is among its competing phases. In our tests, the formation energies of CoSb, Co₂P, Zr₂Co, HfCo₂, FeGe, FeSi and Cr₃Si lay about 0.1 to 0.2 eV per atom above measured ones, but those of Pt's alloys with Cr or Fe (CrPt₃, FePt, FePt₃ and Fe₃Pt) lay about as far below.", "r²SCAN can give a metal moments that are too large, or that the real one lacks, and can choose the wrong order."], "caution": "Some of these results are doubtful; see the notes after them.", "values": {"formation_energy_eV_per_atom": -0.105, "energy_above_hull_meV_per_atom": 46, "cohesive_energy_eV_per_atom": 5.3, "band_gap_eV": 0.0, "states_at_fermi_level_per_eV_per_atom": 0.92, "unenhanced_sommerfeld_coefficient_mJ_per_K2_per_mol_of_atoms": 2.17, "density_g_per_cm3": 12.31, "volume_Å3_per_atom": 13.7, "magnetic_order": "ferromagnetic", "kind_of_order_is_decided_in_this_method": false, "net_moment_μB_per_formula_unit": 2.91, "formation_energy_with_spin_orbit_eV_per_atom": -0.106, "band_gap_with_spin_orbit_eV": 0.0, "states_at_fermi_level_with_spin_orbit_per_eV_per_atom": 0.93, "dimensions_of_bonding": 3, "is_polar": false, "nearest_neighbours_Å": {"Cr–Rh": 2.62, "Cr–Ir": 2.65, "Rh–Rh": 2.65}, "neighbours": {"Cr": "9 Rh at 2.62 to 2.72 Å, 2 Ir at 2.65 Å and 1 Cr at 2.81 Å [cuboctahedron]", "Rh1": "7 Rh at 2.65 to 2.73 Å, 4 Cr (2 at 2.69 and 2 at 2.71 Å) and 1 Ir at 2.70 Å [cuboctahedron]", "Rh2": "3 Cr (2 at 2.64 and 1 at 2.72 Å), 8 Rh (5 at 2.68, 2 at 2.71 and 1 at 2.73 Å) and 1 Ir at 2.68 Å [cuboctahedron]", "Rh3": "2 Cr at 2.62 and 2.67 Å, 2 Ir at 2.67 Å and 8 Rh at 2.68 to 2.73 Å [cuboctahedron]", "Ir": "4 Cr at 2.65 Å and 8 Rh (4 at 2.67, 2 at 2.68 and 2 at 2.70 Å) [cuboctahedron]"}, "shortest_distances_of_other_pairs_Å": {"Ir–Ir": 3.77}, "lowest_mixture_of_other_formulas": [{"formula": "CrRh3", "space_group": "Pm-3m", "share_of_atoms": 0.741, "formation_energy_eV_per_atom": -0.155, "structure_is_from": "the Materials Project"}, {"formula": "CrIr3", "space_group": "Pm-3m", "share_of_atoms": 0.148, "formation_energy_eV_per_atom": -0.249, "structure_is_from": "the Materials Project"}, {"formula": "Rh", "share_of_atoms": 0.111}], "energy_above_that_mixture_meV_per_atom": 46}, "structure": {"cell": {"a": 11.433, "b": 3.771, "c": 6.03, "beta": 108.53}, "sites": [["Cr", "4i", 0.4431, 0, 0.6754], ["Rh", "4i", 0.1092, 0, 0.6642], ["Rh", "4i", 0.2204, 0, 0.3339], ["Rh", "4i", 0.3351, 0, 0.9995], ["Ir", "2a", 0, 0, 0]], "relaxed_in": "r²SCAN", "before_relaxation": {"source": "a calculated one from the Alexandria database", "space_group": "C2/m", "cell": {"a": 11.46, "b": 3.775, "c": 6.054, "beta": 108.32}, "sites": [["Cr", "4i", 0.4438, 0, 0.6723], ["Rh", "4i", 0.1066, 0, 0.6617], ["Rh", "4i", 0.2176, 0, 0.3352], ["Rh", "4i", 0.3367, 0, 0.9976], ["Ir", "2a", 0, 0, 0]]}}, "notes_on_the_results": {"notes": ["The magnetic order is undecided, since the lowest states are too close to rank with confidence."]}, "run_times": {"relaxation_and_ground_state": ["The learned potential PET-OMat, first guess at the structure, which DFT may not use (9 atoms): 7 s on 4 vCPUs (AMD EPYC).", "r²SCAN single point (9 atoms, 72 k-points, spin-polarised): 28 s on 4 vCPUs (AMD EPYC).", "r²SCAN single point (9 atoms, 392 k-points, spin-polarised, light settings): 28 s on 16 vCPUs (AMD EPYC).", "r²SCAN relaxation, 3 runs (spin-polarised): from 28 s (9 atoms, 360 k-points, 6 steps) to 35 s (18 atoms, 160 k-points, 5 steps) on 16 vCPUs (AMD EPYC), summing to 94 s.", "r²SCAN single point (9 atoms, 392 k-points, light settings): 16 s on 4 vCPUs (AMD EPYC).", "r²SCAN single point, 20 runs (spin-polarised): from 12 s (9 atoms, 392 k-points, light settings) to 50 s (36 atoms, 108 k-points, light settings) on 16 vCPUs (AMD EPYC), summing to 9.0 min.", "r²SCAN single point with band energies (9 atoms, 864 k-points, bands at 465 k-points, spin-polarised): 33 s on 16 vCPUs (AMD EPYC).", "r²SCAN single point with density of states (9 atoms, 240 k-points, 1,920-point k-mesh for the density of states, spin-polarised): 23 s on 16 vCPUs (AMD EPYC).", "r²SCAN+SOC single point with density of states (9 atoms, 240 k-points, 1,920-point k-mesh for the density of states): 70 s on 16 vCPUs (AMD EPYC).", "Together these used 3.5 vCPU-hours."]}}